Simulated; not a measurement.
{"formula": "Bi2Sn3Se6", "space_group": "R-3m", "property": "band gap", "method": {"name": "HSE06, without phonons or spin–orbit coupling, but for the values that name the coupling", "program": "dft"}, "notes": ["The change that spin–orbit coupling makes to the gap is from HSE06 made self-consistent with it.", "The gap with the coupling is the one to compare with measurement.", "In our tests on 16 gaps under 4 eV, HSE06 with the coupling was 0.2 eV narrower than measured on average, and it can be 1 eV narrower in an ionic crystal.", "Coordinates of k are in the reciprocal axes of the conventional cell."], "caution": "Some of these results are doubtful; see the notes after them.", "structure": {"cell": {"a": 4.19, "c": 60.455}, "sites": [["Bi", "6c", 0, 0, 0.4522], ["Sn", "3a", 0, 0, 0], ["Sn", "6c", 0, 0, 0.2751], ["Se", "6c", 0, 0, 0.0867], ["Se", "6c", 0, 0, 0.1894], ["Se", "6c", 0, 0, 0.3623]], "relaxed_in": "r²SCAN+rVV10", "starting_structure": "a calculated one, made by putting other elements into a structure from the Materials Project or the Crystallography Open Database and relaxing it with the learned potential PET-OMat"}, "values": {"band_gap_eV": 0.43, "gap_type": "direct", "valence_top_at": "zone-boundary point k = (0, 0, 1.5)", "conduction_bottom_at": "zone-boundary point k = (0, 0, 1.5)", "least_direct_gap_eV": 0.43, "band_gap_with_spin_orbit_eV": 0.05, "gap_type_with_spin_orbit": "indirect", "least_direct_gap_with_spin_orbit_eV": 0.2}, "ground_state": {"method": "r²SCAN+rVV10", "program": "dft", "energy_above_hull_meV_per_atom": 22, "band_gap_eV": 0.29, "band_gap_with_spin_orbit_eV": 0.0, "magnetic_order": "none"}, "notes_on_the_results": {"notes": ["The valence bands are as high at a point near k = (0.05, 0, 0.83), to within 0.01 eV.", "In so narrow a gap the coupling may have inverted the bands, which this calculation doesn't check."], "on_the_method": {"known_error": "In our tests on 27 semiconductors to which it gave under 1 eV, HSE06 missed the measured gap by 0.2 eV on average."}}, "run_times": {"this_property": ["HSE06 single point with band energies, 4 runs (11 atoms): from 27 s (25 k-points, bands at 3 k-points) to 36 s (49 k-points, bands at 3 k-points) on 16 vCPUs (AMD EPYC), summing to 2.1 min.", "HSE06+SOC single point with band energies, 3 runs (11 atoms, 49 k-points, bands at 3 k-points): 3.5 to 4.2 min each on 32 vCPUs (AMD EPYC), summing to 11 min.", "Together these used 6.6 vCPU-hours."]}}